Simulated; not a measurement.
{"formula": "C12H8AgN3O5", "space_group": "P-1", "property": "spin–orbit splittings at the band edges", "method": {"name": "r²SCAN with spin–orbit coupling", "program": "dft", "known_error": "In our tests on 11 semiconductors with no atom heavier than tellurium, r²SCAN's split-off energies were typically 5% under the measured ones (in Carrier and Wei, arXiv:cond-mat/0403409), while its gaps are usually too narrow, and its spin splittings have had only one test against measurement (Sakano et al., arXiv:1205.3005)."}, "notes": ["The bands, and so the gap, were made self-consistent with spin–orbit coupling, with no atom moved.", "The crystal has an inversion, which with time reversal keeps every level twofold, so no band's spins are split.", "Coordinates of k are in the reciprocal axes of the conventional cell.", "The remaining notes are on the crystal's structure and ground state.", "r²SCAN+rVV10 puts Cu's and Ag's filled d levels too high, so such a compound's gap is typically 0.6 to 1.1 eV too narrow, and can close."], "structure": {"cell": {"a": 5.101, "b": 10.309, "c": 10.87, "alpha": 99.78, "beta": 99.72, "gamma": 91.99}, "sites": [["Ag", "2i", 0.1375, 0.1854, 0.4579], ["C", "2i", 0.0273, 0.4074, 0.2873], ["C", "2i", 0.0495, 0.397, 0.8105], ["C", "2i", 0.0745, 0.4866, 0.1989], ["C", "2i", 0.1614, 0.5532, 0.636], ["C", "2i", 0.2349, 0.3609, 0.7336], ["C", "2i", 0.2921, 0.4394, 0.6468], ["C", "2i", 0.3174, 0.8137, 0.9561], ["C", "2i", 0.3201, 0.2564, 0.2156], ["C", "2i", 0.3683, 0.8961, 0.8609], ["C", "2i", 0.3685, 0.3362, 0.1218], ["C", "2i", 0.4617, 0.6975, 0.9602], ["C", "2i", 0.4538, 0.1406, 0.2192], ["O", "2i", 0.1217, 0.9352, 0.3729], ["O", "2i", 0.1507, 0.8457, 0.0249], ["O", "2i", 0.2429, 0.4485, 0.1166], ["O", "2i", 0.2915, 0.7907, 0.4819], ["O", "2i", 0.4547, 0.097, 0.6087], ["N", "2i", 0.155, 0.2934, 0.2958], ["N", "2i", 0.2328, 0.0038, 0.8585], ["N", "2i", 0.3176, 0.8764, 0.4144], ["H", "2i", 0.0019, 0.337, 0.8777], ["H", "2i", 0.0926, 0.0251, 0.9137], ["H", "2i", 0.204, 0.6156, 0.57], ["H", "2i", 0.2399, 0.056, 0.7883], ["H", "2i", 0.3381, 0.2719, 0.7411], ["H", "2i", 0.4427, 0.4112, 0.5895], ["H", "2i", 0.418, 0.0801, 0.2878], ["H", "2i", 0.4271, 0.6347, 0.0269]], "relaxed_in": "r²SCAN+rVV10", "starting_structure": "a measured one from the Crystallography Open Database"}, "values": {"r²SCAN_gap_without_the_coupling_eV": 1.09, "r²SCAN_gap_with_the_coupling_eV": 1.09, "valence_top_at": "zone-boundary point k = (0.5, 0, 0)", "conduction_bottom_at": "near k = (0.5, 0.41, −0.39)", "valence_spin_splitting_meV": 0, "valence_spin_splitting_coefficient_α_eV_Å": 0, "conduction_spin_splitting_meV": 0, "conduction_spin_splitting_coefficient_α_eV_Å": 0}, "ground_state": {"method": "r²SCAN+rVV10", "program": "dft", "energy_above_hull_meV_per_atom": 387, "magnetic_order": "none"}, "notes_on_the_results": {"notes": ["Without the coupling, neither edge is a threefold level that lies clear of the other bands, so no split-off energy is given."]}, "run_times": {"this_property": ["r²SCAN single point, 2 runs (58 atoms): 7 s (20 k-points) and 19 s (72 k-points) on 16 vCPUs (AMD EPYC).", "r²SCAN single point with band energies, 2 runs (58 atoms, 20 k-points): 16 s (bands at 32 k-points) and 39 s (bands at 105 k-points) on 16 vCPUs (AMD EPYC).", "r²SCAN+SOC single point with band energies (58 atoms, 20 k-points, with a search for the band edges over many further k-points): 38 s on 16 vCPUs (AMD EPYC).", "Together these used 32 vCPU-minutes."]}}